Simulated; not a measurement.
{"formula": "MgHfIrIn", "space_group": "P4mm", "property": "Mössbauer parameters", "of": {"nucleus": "193Ir"}, "method": {"name": "r²SCAN", "program": "our DFT code", "known_error": "In our tests its isomer shifts missed 7 measured ones by 0.12 mm/s on average, of a range of 2.5, but none was in an alloy."}, "notes": ["The parameters are for atoms at rest. They are calculated with harder PAW data than usual. Velocities are for the γ ray of 73 keV. The splitting has the sign of eQVzz, for the ground level's tabulated quadrupole moment Q of +751 mb (Stone, IAEA, INDC(NDS)-0833, 2021).", "The hyperfine field rests on the calculated magnetic order, leaves out its orbital and dipolar parts, which can be as large, and isn't given as a value. It has hardly been tested at this nucleus, and may be several times off.", "The isomer shift is against Ir metal, from the density at the nucleus by a straight line that is fitted to the measured shifts of 7 sites. So few sites make the known error itself unsure, and five of them are complex ions, which we calculated in salts of our own choice. We have compared this nucleus's splitting with measurement in only one oxide, where they agreed.", "Spin–orbit coupling is left out, which can move the gradients at and beside Hf, Ir and In. In our tests it moved some heavy elements' by next to nothing, and Bi's in Bi₂Se₃ by over half.", "The gradients are those of the magnetic state, whose order, uneven filling of the orbitals or slight distortion can give a site a gradient or an asymmetry that the structure's symmetry forbids.", "In our repeats, our DFT code's and VASP's largest splittings of this nucleus differed by over a quarter in 8 of 34 crystals."], "caution": "The crystal's structure or ground state is in some doubt; see the notes after the results.", "values": {"sites": {"Ir": {"isomer_shift_mm_per_s": 0.79, "contact_hyperfine_field_T": null}}}, "structure": {"cell": {"a": 3.152, "c": 7.587}, "sites": [["Mg", "1a", 0, 0, 0], ["Hf", "1a", 0, 0, 0.4258], ["Ir", "1b", 0.5, 0.5, 0.2154], ["In", "1b", 0.5, 0.5, 0.7167]], "relaxed_in": "r²SCAN", "starting_structure": "a calculated one from the Alexandria database"}, "ground_state": {"method": "r²SCAN", "program": "our DFT code", "energy_above_hull_meV_per_atom": 59, "magnetic_order": "ferromagnetic", "kind_of_order_is_decided_in_this_method": false}, "notes_on_the_results": {"notes": ["At Ir the calculation gives a contact hyperfine field of −7.4 T, counted as positive along the crystal's net spin moment.", "By Löwdin's projections, Ir's d orbitals hold 8.20 electrons, and dxy + dx²−y² − (dxz + dyz)/2 − dz² is −0.14, with z along the axis of Vzz. These counts move charge from anions to cations, so they compare only between sites with like neighbours, and to about 0.03 electron. A positive imbalance makes Vzz more positive, but uneven p orbitals, which aren't counted, often outweigh it.", "The remaining notes are on the crystal's structure and ground state.", "The magnetic order is undecided, since the lowest states are too close to rank with confidence. DFT often gives a metal weak moments that the real one lacks, so this one's may not be real."]}, "run_times": {"this_property": ["Our DFT code, r²SCAN single point with electric field gradients, 2 runs (4 atoms, spin-polarised, 800 eV cutoff): 2.6 min (5,054 k-points) and 6.6 min (12,960 k-points) on 16 vCPUs (AMD EPYC).", "Our DFT code, r²SCAN single point (4 atoms, 2,700 k-points, spin-polarised): 2.1 min on 4 vCPUs (AMD EPYC).", "Together these used 2.6 vCPU-hours."]}}